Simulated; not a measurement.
{"formula": "Ca2CoIr3", "space_group": "R-3m", "property": "plasma frequency and Fermi velocity", "method": {"name": "r²SCAN", "program": "The DFT code and BoltzTraP2 26.3.1", "known_error": "In our tests on 28 metals, its plasma frequencies missed the measured ones by 13% in the median and were mostly too high, most of all in the magnets Fe and FeSn, at 1.7 and 2.6 times the measured."}, "notes": ["BoltzTraP2 interpolated the bands from 580 irreducible k-points. The sums over the Fermi surface are at 300 K, without spin–orbit coupling. The plasma frequency is Drude's, unscreened. All electrons are taken to have one mean free path λ, which isn't calculated. Correlations that make electrons heavier are left out.", "These are the figures of the magnetic order that is given, and can change much with that order.", "The remaining notes are on the crystal's structure and ground state.", "r²SCAN puts the magnetic metals Cr, Fe and Co too low in energy beside many of their compounds, so one that has been made can seem unstable, most of all where that element is among its competing phases.", "r²SCAN can give a metal moments that are too large, or that the real one lacks, and can choose the wrong order."], "values": {"plasma_frequency_eV": 4.03, "rms_fermi_velocity_1e5_m_per_s": 3.82, "resistivity_times_mean_free_path_1e-16_ohm_m2": 13.1, "lowest_plasma_frequency_eV": 3.39, "highest_plasma_frequency_eV": 4.31, "resistivity_times_mean_free_path_along_best_axis_1e-16_ohm_m2": 12.0, "resistivity_times_mean_free_path_along_worst_axis_1e-16_ohm_m2": 16.0, "spin_polarisation_of_current_percent": 5}, "structure": {"cell": {"a": 5.343, "c": 12.512}, "sites": [["Ca", "6c", 0, 0, 0.3757], ["Co", "3a", 0, 0, 0], ["Ir", "9d", 0.5, 0, 0.5]], "relaxed_in": "r²SCAN", "starting_structure": "a calculated one from the Alexandria database"}, "ground_state": {"method": "r²SCAN", "program": "dft", "energy_above_hull_meV_per_atom": 23, "magnetic_order": "ferromagnetic"}, "notes_on_the_results": {"notes": ["The plasma frequency is 4.31 eV in the ab plane and 3.39 along c, with a root mean square of 4.03.", "The resistivity times λ is 12.0 × 10⁻¹⁶ Ω m² in the ab plane and 16.0 along c, with a harmonic mean of 13.1.", "The mean plasma frequency is 2.92 eV for the majority spin and 2.77 eV for the minority spin, which add in squares. In these sums the two spins have 0.34 and 0.39 states per eV and atom, with root-mean-square velocities of 4.05 and 3.60 × 10⁵ m/s. With one relaxation time, the current's spin polarisation is 5%, in favour of the majority spin."]}, "run_times": {"this_property": ["r²SCAN single point with band energies, 5 runs (6 atoms, 1,024 k-points, spin-polarised): from 11 s (bands at 85 k-points) to 21 s (bands at 320 k-points) on 16 vCPUs (AMD EPYC), summing to 79 s.", "BoltzTraP2, band interpolation and Boltzmann transport, 3 runs (6 atoms, 17 bands): from 13 s (85 irreducible k-points) to 21 s (580 irreducible k-points) on 4 vCPUs (AMD EPYC), summing to 49 s.", "Together these used 24 vCPU-minutes."]}}